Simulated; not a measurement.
{"formula": "KNdTe4", "space_group": "P4/nbm", "property": "electronic permittivity and Born charges", "method": {"name": "HSE06 perturbation theory, with the ions held, on the structure from r²SCAN+rVV10", "program": "our DFT code", "known_error": "In our tests of HSE06 on 19 crystals without moments, the electronic permittivity was typically 2% from the measured one, and at worst 35% too low, but no tested crystal had 4f in the core."}, "notes": ["The structure's stability wasn't tested in HSE06.", "The values leave out spin–orbit coupling.", "The remaining notes are on the crystal's structure and ground state.", "Nd is calculated as trivalent, with its 4f electrons held in the core, so their moment and levels are left out. Its PAW file is pslibrary's, regenerated with an added f projector that was set by agreement with VASP.", "Without spin–orbit coupling, a narrow gap in r²SCAN+rVV10 of a compound of Sb, Te, Hg or Tl can be too wide as well as too narrow.", "The ground state's values with spin–orbit coupling are our DFT code's without it, plus the changes that VASP finds in r²SCAN, since our DFT code can't add it with our PAW files that hold 4f electrons in the core."], "caution": "Some of these results are doubtful; see the notes after them.", "values": {"electronic_permittivity": null, "refractive_index": null, "principal_refractive_indices": null, "birefringence": null, "reflectance_below_the_gap": null, "electronic_polarisability_Å3_per_formula_unit": null, "electronic_permittivity_tensor": null, "born_charges_e": null}, "structure": {"origin_choice": 2, "cell": {"a": 6.921, "c": 8.686}, "sites": [["K", "2a", 0.25, 0.25, 0], ["Nd", "2b", 0.25, 0.25, 0.5], ["Te", "8m", 0.1073, 0.8927, 0.2807]], "relaxed_in": "r²SCAN+rVV10", "starting_structure": "a measured one from the Crystallography Open Database"}, "ground_state": {"method": "r²SCAN+rVV10", "program": "our DFT code", "energy_above_hull_meV_per_atom": 0, "magnetic_order_without_4f_moments": "none"}, "notes_on_the_results": {"notes": ["The numbers that follow are only as calculated, and are too unsure to count as results. The response to a field didn't converge with the k-points of our usual mesh, and a run on a finer one gave no result.", "Electronic permittivity ε∞, with the ions held: 9.81 in the plane of a and b and 4.62 along c, with a mean of 8.08. Well below the gap and above the vibrations, the mean gives a refractive index of 2.843, and the birefringence is 0.984, with the lower index for a field along c.", "Born charges in e, as means over directions: K +1.40 (principal values +1.14, +1.14 and +1.93), Nd +3.04 (principal values +1.73, +3.70 and +3.70), Te −1.11 (principal values −2.28, −1.05 and 0.00).", "Where the gap without exact exchange is narrow or closed, as it is here, HSE06's electronic permittivity can be far off."]}, "run_times": {"this_property": ["Our DFT code, HSE06 single point (12 atoms, 36 k-points): 85 s on 16 vCPUs (AMD EPYC).", "Our DFT code, HSE06 DFPT permittivity and Born charges with their ground state (12 atoms, 36 k-points): 21 min on 32 vCPUs (Intel Xeon).", "Our DFT code, r²SCAN DFPT permittivity and Born charges with their ground state, 2 runs (12 atoms): 43 s (36 k-points) and 6.5 min (64 k-points, 240-point k-mesh for the field's response in a reduced basis) on 16 vCPUs (AMD EPYC).", "Our DFT code, HSE06 DFPT permittivity and Born charges with their ground state, unfinished (12 atoms, 72 k-points): 10 h on 32 vCPUs (Intel Xeon).", "Together these used 334 vCPU-hours."]}}